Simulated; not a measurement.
{"reaction": "BH2(NMe2) → BH3 + MeN=CH2", "what": "β-Hydride elimination from NMe2 in (dimethylamino)borane, in the gas", "ligands": {"NMe2": "dimethylamido"}, "about": "Each species is calculated as one uncharged molecule in vacuum, in its lowest form found, whatever its form in a real solid, liquid or vapour. Molecules are chosen to fill series, and some have never been made.", "series": ["β-Hydride elimination from NMe2 in MH2(NMe2), in the gas", "β-Hydride elimination from X in BH2X, in the gas", "β-Hydride elimination from NMe2 in B(NMe2)Z2, in the gas"], "method": {"program": "The DFT code, in Gaussian basis sets, with all electrons and scalar relativity (X2C).", "structures": "Shapes, conformers and spins were searched with the learned potential OrbMol-v2. The lowest few of each spin were then relaxed in PBE0-D3(BJ), which also gave the harmonic vibrations. That used x2c-TZVPPall on C and H, and the energies' basis on other atoms.", "energies": "Single points on those structures, each with a search for lower electronic states, in x2c-TZVPPall (quadruple zeta from K on) with added diffuse functions, and with no counterpoise correction. Open shells are unrestricted, and so is a singlet where that lowers it. Each species has the spin that is lowest in ωB97M-V, which is the main method. ωB97M(2) is a double hybrid.", "CCSD(T)": "On restricted Hartree–Fock orbitals, in x2c-TZVPPall, plus MP2's change on going to x2c-QZVPPall with added diffuse functions. Hf to Hg instead have cc-pwCVTZ-PP and cc-pwCVQZ-PP, with core potentials. The valence is correlated, with any shells just under it, and the rest is frozen. It isn't extrapolated to a complete basis.", "thermal_terms": "An ideal gas at 1 bar, of rigid rotors with PBE0-D3(BJ)'s unscaled harmonic vibrations. The entropy of modes under about 100 cm⁻¹ is damped by Grimme's formula. Only one conformer counts, so entropies and free energies of floppy molecules are rough. All the methods share these terms, and the spin–orbit shift.", "charges_and_bond_orders": "Intrinsic charges and spin populations come from the DFT code's own form of intrinsic atomic orbitals, and bond orders are Wiberg–Mayer indices in similar orbitals.", "spin_orbit_coupling": "Only degenerate radicals' first-order lowering is counted, from their PBE0 orbitals, or for a free atom from the DFT code's built-in PBE atom."}, "check_against_measurements": "This kind of step is unchecked, as the check had no such case. On 16 measured enthalpies of reductive elimination (of H2, CH4, SiH4 or a halogen, mostly from groups 13 and 14), ωB97M-V is off by a mean of 11 kJ/mol (3.7%), and passes the marks that were set beforehand.", "check_of_the_search": "Of 139 random reactions that were searched again, with 2.5 times the effort and other random starts, 0 of 263 species and 2 of 32 saddles came out over 4 kJ/mol lower. The largest fall in a barrier was 41 kJ/mol (13%). The reaction enthalpies moved by a mean of 0.1 kJ/mol (0.04%). That leaves out 1 whose repeat hadn't ended.", "products_less_reactants": {"enthalpy_at_298_K_kJ_per_mol": {"ωB97M-V": 260.4, "PBE0-D3(BJ)": 274.0, "r²SCAN-D4": 266.4, "ωB97M(2)": 261.7, "CCSD(T)": 254.8}, "agreement": "The 5 values agree on its sign. They span 19 kJ/mol, or 7% of ωB97M-V's.", "its_parts_kJ_per_mol": {"ωB97M-V electronic energy": 281.9, "spin–orbit shift": 0.0, "PBE0-D3(BJ) zero-point energy": -27.6, "heating to 298 K": 6.1}, "PBE0-D3(BJ)_entropy_at_298_K_J_per_mol_K": 159, "ωB97M-V_Gibbs_energy_at_1_bar_kJ_per_mol": {"298 K": 213, "500 K": 181, "700 K": 149}, "D3(BJ)_dispersion's_part_of_PBE0's_value_kJ_per_mol": 6.4}, "barrier": {"path": "One step, in the reactant's spin, in which a hydrogen moves from the ligand's β carbon to the centre, through a four-membered ring. No other mechanism was searched, and one may be faster.", "search": "It's the lowest found in 16 tries with the learned potential OrbMol-v2, refined in ωB97M-V. It was followed downhill to both sides in ωB97M-V too.", "check_against_measurements": "This reaction counts as unchecked, as the check had too few cases like it. A check on 9 measured activation energies (of β-hydride elimination from alkyls of B, Al and Ga, and of the decay of SiH4, Si2H6 and GeH4) missed its marks, as only 5 gave a saddle in PBE0. With ωB97M-V added for such saddles, 9 of the same cases give one, and ωB97M-V is off by a mean of 10 kJ/mol (6.3%), and most on Si2H6, whose saddle lies under its products. Its changes between like molecules are 83% off, and too few are clear for a verdict.", "notes": ["PBE0-D3(BJ) gave no saddle here that could be followed down to both sides, so for this barrier the structures and vibrations of the saddle and the reactants are ωB97M-V's.", "In enthalpy the saddle lies below the separate products, so parting those takes more than this barrier."], "from_the_separate_reactants_to_the_saddle_without_tunnelling": {"enthalpy_at_298_K_kJ_per_mol": {"ωB97M-V": 231.4, "PBE0-D3(BJ)": 230.5, "r²SCAN-D4": 222.5, "ωB97M(2)": 235.3, "CCSD(T)": 234.7}, "agreement": "The 5 values agree on its sign. They span 13 kJ/mol, or 6% of ωB97M-V's.", "its_parts_kJ_per_mol": {"ωB97M-V electronic energy": 245.1, "spin–orbit shift": 0.0, "ωB97M-V zero-point energy": -13.8, "heating to 298 K": 0.1}, "ωB97M-V_entropy_at_298_K_J_per_mol_K": 12, "ωB97M-V_Gibbs_energy_at_1_bar_kJ_per_mol": {"298 K": 228, "500 K": 225, "700 K": 223}, "D3(BJ)_dispersion's_part_of_PBE0's_value_kJ_per_mol": -0.5}, "saddle_in_ωB97M-V_with_PBE0's_charges_and_orders": {"imaginary_wavenumber_cm⁻¹": 292, "breaking": [{"bond": "C–H", "length_Å": 2.147, "order": 0.04}, {"bond": "B–N", "length_Å": 1.788, "order": 0.55}], "forming": [{"bond": "B–H", "length_Å": 1.223, "order": 0.89}], "moving_hydrogen's_intrinsic_charge_e": 0.01, "centre's_intrinsic_charge_e": -0.33, "atoms_Å": "B 0.000 0.000 0.000; H 0.068 -0.496 -1.081; H -0.986 -0.122 0.665; C 0.630 -1.068 2.455; N 1.056 -0.978 1.061; C 1.934 -0.084 0.781; H -0.326 -1.579 2.500; H 0.527 -0.083 2.918; H 1.367 -1.649 3.007; H 0.352 1.170 0.048; H 2.339 0.600 1.530; H 2.347 -0.048 -0.220"}}, "rates": {"method": "Transition-state theory for this one path, with no tunnelling or recrossing. It's capped where the step or its reverse would outrun the collisions of hard spheres 5 Å across. It's the forward rate alone, in the high-pressure limit, so a small molecule at a reactor's pressure can be far slower, and a surface far faster. The rates aren't checked against measurements, and an error of 10 kJ/mol changes one 8-fold at 300 °C. The methods share their entropies, whose error can be tenfold too, and isn't in the spread.", "200 °C": {"log10_of_the_rate_per_s": {"ωB97M-V": -11.9, "PBE0-D3(BJ)": -11.9, "r²SCAN-D4": -11.0, "ωB97M(2)": -12.3, "CCSD(T)": -12.3}, "spread_across_methods_in_powers_of_ten": 1.3, "in_ωB97M-V": {"set_by": "the saddle", "ΔH_kJ_per_mol": 231, "log10_of_the_prefactor_of_exp(−ΔH/RT)_per_s": 13.6}}, "300 °C": {"log10_of_the_rate_per_s": {"ωB97M-V": -7.4, "PBE0-D3(BJ)": -7.3, "r²SCAN-D4": -6.6, "ωB97M(2)": -7.7, "CCSD(T)": -7.7}, "spread_across_methods_in_powers_of_ten": 1.2, "in_ωB97M-V": {"set_by": "the saddle", "ΔH_kJ_per_mol": 231, "log10_of_the_prefactor_of_exp(−ΔH/RT)_per_s": 13.7}}, "400 °C": {"log10_of_the_rate_per_s": {"ωB97M-V": -4.2, "PBE0-D3(BJ)": -4.1, "r²SCAN-D4": -3.5, "ωB97M(2)": -4.5, "CCSD(T)": -4.4}, "spread_across_methods_in_powers_of_ten": 1.0, "in_ωB97M-V": {"set_by": "the saddle", "ΔH_kJ_per_mol": 231, "log10_of_the_prefactor_of_exp(−ΔH/RT)_per_s": 13.7}}}, "species": [{"species": "BH2(NMe2)", "name": "(dimethylamino)borane", "formula": "C2H8BN", "spin": "singlet", "starts_relaxed": {"by the learned potential": 24, "by DFT, until clearly higher": 1}, "in_PBE0-D3(BJ)": {"bonds_to_the_centre": [{"ligand": "H", "count": 2, "distances_Å": {"B–H": 1.197}, "bond_order": 0.98, "relaxed_force_constant_N_per_m": 369, "ligand's_intrinsic_charge_e": 0.01}, {"ligand": "NMe2", "count": 1, "distances_Å": {"B–N": 1.384}, "bond_order": 1.45, "relaxed_force_constant_N_per_m": 692, "ligand's_intrinsic_charge_e": 0.03}], "angles_degrees": {"H–B–H": [122], "H–B–N": [119]}, "centre's_charge_e": {"intrinsic": -0.04, "Bader": 1.97}, "dipole_moment_D": 1.97, "highest_filled_level_eV": -7.44, "orbital_gap_eV": 7.25, "zero_point_energy_kJ_per_mol": 275.4, "entropy_at_298_K_J_per_mol_K": 289, "strongest_harmonic_infrared_bands_[cm⁻¹,km/mol]": [[1562, 76], [2567, 118], [2648, 147], [3021, 111], [3066, 63]], "atoms_Å": "B 0.000 0.000 0.000; H -0.900 -0.788 0.026; H 0.242 0.659 -0.969; C 0.583 -0.589 2.350; N 0.787 0.154 1.128; C 1.898 1.076 1.204; H -0.262 -1.264 2.235; H 0.385 0.087 3.189; H 1.473 -1.177 2.602; H 2.004 1.605 0.260; H 1.743 1.807 2.005; H 2.831 0.544 1.418"}}, {"species": "BH3", "name": "borane", "formula": "H3B", "spin": "singlet", "starts_relaxed": {"by the learned potential": 16, "by DFT, until clearly higher": 3}, "in_PBE0-D3(BJ)": {"bonds_to_the_centre": [{"ligand": "H", "count": 3, "distances_Å": {"B–H": 1.193}, "bond_order": 1.0, "relaxed_force_constant_N_per_m": 381, "ligand's_intrinsic_charge_e": 0.03}], "angles_degrees": {"H–B–H": [120]}, "centre's_charge_e": {"intrinsic": -0.08, "Bader": 1.89}, "dipole_moment_D": 0.0, "highest_filled_level_eV": -9.92, "orbital_gap_eV": 7.94, "zero_point_energy_kJ_per_mol": 68.6, "entropy_at_298_K_J_per_mol_K": 188, "strongest_harmonic_infrared_bands_[cm⁻¹,km/mol]": [[1148, 78], [1192, 23], [2695, 246]], "atoms_Å": "B 0.000 0.000 0.000; H 0.316 -0.720 -0.897; H -0.012 1.182 -0.160; H -0.305 -0.462 1.056"}}, {"species": "MeN=CH2", "name": "N-methylmethanimine", "formula": "C2H5N", "smiles": "C=NC", "spin": "singlet"}], "run_times": ["search over shapes, conformers and spins, with the learned potential OrbMol-v2, 3 runs (4 to 12 atoms): 13 to 45 s each on 4 vCPUs (AMD EPYC, Intel Xeon).", "PBE0-D3(BJ) relaxations and vibrations, in the DFT code, 3 runs (4 to 12 atoms): 7 to 67 s each on 4 vCPUs (AMD EPYC).", "single points in four functionals, with PBE0's charges and bond orders, in the DFT code, 5 runs (4 to 12 atoms): 12 to 63 s each on 4 vCPUs (AMD EPYC).", "CCSD(T) in a triple-zeta basis, and MP2 in a quadruple-zeta one, in the DFT code, 4 runs (8 to 12 atoms): 6 to 39 s each on 8 vCPUs (AMD EPYC).", "CCSD(T) in a triple-zeta basis, and MP2 in a quadruple-zeta one, in the DFT code (4 atoms): 3 s on 4 vCPUs (AMD EPYC).", "search for the saddle point, with the learned potential OrbMol-v2 (12 atoms): 176 s on 4 vCPUs (AMD EPYC).", "PBE0-D3(BJ) saddle search and vibrations, in the DFT code (12 atoms): 171 s on 4 vCPUs (AMD EPYC).", "ωB97M-V saddle search, relaxations and vibrations, in the DFT code (12 atoms): 274 s on 8 vCPUs (AMD EPYC)."]}